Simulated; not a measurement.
{"formula": "In5As3S3", "space_group": "Pmm2", "property": "large polarons", "method": {"name": "r²SCAN+rVV10, by Fröhlich's model and Feynman's solution of it, from the band masses, the Born charges and the vibrations at Γ, with the response to a field in r²SCAN", "program": "dft", "known_error": "In our tests on six simple semiconductors and halides, the electrons' coupling lay within 20% of the value that follows from measurements in five (listed by Devreese, arXiv:cond-mat/0004497) and was half of it in CuCl (whose measured phonon we took from memory), and holes, edges of d or f bands and compounds of Pb, Bi or Po weren't tested."}, "notes": ["Spin–orbit coupling is left out. Where an edge is made of the levels of In or As, other than s levels, it can change that carrier's mass severalfold, and the other values change with the mass.", "Masses are in electron masses, at the polar phonons' energy from each band edge, and α is the Fröhlich coupling. The model leaves out short-range forces, which can trap a carrier whatever its α.", "Here k is in the reciprocal vectors of the cell that is given."], "caution": "Some of these results are doubtful; see the notes after them.", "structure": {"cell": {"a": 4.167, "b": 12.451, "c": 5.933}, "sites": [["In", "1a", 0, 0, 0], ["In", "2g", 0, 0.3485, 0.0274], ["In", "2h", 0.5, 0.1768, 0.5052], ["As", "1c", 0.5, 0, 0.2634], ["As", "2g", 0, 0.1779, 0.7669], ["S", "1b", 0, 0.5, 0.7775], ["S", "2h", 0.5, 0.3461, 0.2776]], "relaxed_in": "r²SCAN+rVV10", "starting_structure": "a calculated one, made by putting other elements into a structure from the Materials Project or the Crystallography Open Database and relaxing it with the learned potential PET-OMat"}, "values": {"electron_frohlich_coupling": 0.356, "electron_polaron_binding_meV": 8.1, "electron_polaron_mass_m_e": 0.11, "hole_frohlich_coupling": 0.767, "hole_polaron_binding_meV": 19, "hole_polaron_mass_m_e": null, "mean_longitudinal_polar_phonon_meV": 22}, "ground_state": {"method": "r²SCAN+rVV10", "program": "dft", "energy_above_hull_meV_per_atom": 55, "magnetic_order": "none"}, "notes_on_the_results": {"notes": ["ε∞ is 8.14 and ε₀ is 12.7, and 1/ε∞ − 1/ε₀, as a mean over directions, is 0.0430. The longitudinal polar modes that screen most lie between 7 and 45 meV. One mean stands for them only roughly.", "Electrons, at Γ: the conductivity mass is 0.10, and α uses ⟨√m⟩² = 0.10. Summed over the polar modes, α is 0.36, and with a mean phonon of 23 meV the length √(ħ/2mω) is 40.5 Å. The polaron is bound by 8.1 meV, and its mass is 0.11.", "Holes, at the zone-boundary point k = (0, 0.5, 0): the conductivity mass is 0.27, and α uses ⟨√m⟩² = 0.56. Summed over the polar modes, α is 0.77, and with a mean phonon of 25 meV the length √(ħ/2mω) is 16.7 Å. The polaron is bound by 19.0 meV, and its mass is 0.34. With the band's anisotropy, the coupling adds to the polaron's mass, to first order, as α = 1.37 would in a round band. By direction and band, the masses run from about 0.11 to 150 or more, so one mass stands for them only roughly. The conductivity mass and the polaron's mass are unsure, since they depend on how the band is interpolated and averaged between the calculated directions. So the polaron's mass counts as no value.", "Each band within 0.12 eV of an edge is calculated out to 0.4 Å⁻¹ from it, and interpolated smoothly between the calculated directions. The conductivity mass is from the carriers' mean squared speed in those bands, by Boltzmann's weights. Their kT is set to two fifths of the phonons' energy, so that a parabolic band's current would be carried at that energy.", "For the coupling and the range of masses, a band is taken as a parabola in each direction, which understates α and the polaron's mass where it flattens further out. Where it doesn't reach the phonons' energy, the parabola is fitted where it comes nearest to that, and is rough. In the coupling, a split-off band counts by its Boltzmann factor at 300 K, or is left out if it's over 0.04 eV away and flat in some direction. A polaron's mass is the conductivity mass times the factor that Feynman's whole solution gives for the ellipsoid that best fits its band.", "With so narrow a calculated gap, ε∞ and a light band's mass can be far off, and the polarons' values with them.", "The remaining notes are on the crystal's structure and ground state.", "At its size, the gap in r²SCAN+rVV10 is typically 20 to 40% too narrow, by our tests, and can be under half the real one."]}, "run_times": {"this_property": ["r²SCAN+rVV10 finite-difference Γ-point phonons with their ground state (11 atoms, 150 k-points): 3.5 min on 16 vCPUs (AMD EPYC).", "r²SCAN DFPT permittivity and Born charges with their ground state (11 atoms, 150 k-points, further k-points of its own for the field's response): 65 s on 16 vCPUs (AMD EPYC).", "r²SCAN+rVV10 single point with band energies, 2 runs (11 atoms, 72 k-points, bands at 56 k-points): 14 to 17 s each on 16 vCPUs (AMD EPYC).", "r²SCAN+rVV10 single point with band energies (11 atoms, 72 k-points, bands at 169 k-points): 2.0 min on 4 vCPUs (Intel Xeon).", "Together these used 90 vCPU-minutes."]}}